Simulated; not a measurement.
{"formula": "Ti3Fe8Al", "space_group": "R3m", "property": "electric field gradients and quadrupole couplings", "method": {"name": "r²SCAN", "program": "dft", "known_error": "In our tests on 74 crystals, none a known magnet or with a U, 83 quadrupole couplings lay typically 10% from the measured ones, but small ones can be far off, and in four salts with nearly degenerate d orbitals Fe's Mössbauer splittings were mostly 1.6 to 3 times too large."}, "notes": ["The gradients are for atoms at rest. Vzz is the tensor's principal value of largest size. A coupling is the size of eQVzz/h, for the isotope's tabulated quadrupole moment Q (Stone, IAEA, INDC(NDS)-0833, 2021). A site's number counts its element's sites in the structure's order.", "The gradients are those of the magnetic state, whose order, uneven filling of the orbitals or slight distortion can give a site a gradient or an asymmetry that the structure's symmetry forbids. Where it makes a site's atoms differ, the largest is given. An NQR line leaves out the hyperfine field of that order, which would split it.", "The remaining notes are on the crystal's structure and ground state.", "r²SCAN puts the magnetic metals Cr, Fe and Co too low in energy beside many of their compounds, so one that has been made can seem unstable, most of all where that element is among its competing phases.", "r²SCAN can give a metal moments that are too large, or that the real one lacks, and can choose the wrong order."], "caution": "Some of these results are doubtful; see the notes after them.", "values": {"sites": {"Ti1": {"Vzz_1e21_V_per_m2": -0.64, "asymmetry": 0.0, "isotope": "49Ti", "quadrupole_coupling_size_MHz": 3.85, "highest_NQR_line_MHz": 0.825}, "Ti2": {"Vzz_1e21_V_per_m2": -0.32, "asymmetry": 0.0, "isotope": "49Ti", "quadrupole_coupling_size_MHz": 1.94, "highest_NQR_line_MHz": 0.415}, "Ti3": {"Vzz_1e21_V_per_m2": 0.68, "asymmetry": 0.0, "isotope": "49Ti", "quadrupole_coupling_size_MHz": 4.09, "highest_NQR_line_MHz": 0.876}, "Fe1": {"Vzz_1e21_V_per_m2": -7.42, "asymmetry": 0.0}, "Fe2": {"Vzz_1e21_V_per_m2": -7.06, "asymmetry": 0.0}, "Fe3": {"Vzz_1e21_V_per_m2": -7.42, "asymmetry": 0.09}, "Fe4": {"Vzz_1e21_V_per_m2": -7.29, "asymmetry": 0.16}, "Al": {"Vzz_1e21_V_per_m2": 0.09, "asymmetry": 0.0, "Vzz_axis": "along c (towards a neighbouring Ti)", "isotope": "27Al", "quadrupole_coupling_size_MHz": 0.303, "highest_NQR_line_MHz": 0.091}}}, "structure": {"cell": {"a": 4.803, "c": 23.574}, "sites": [["Ti", "3a", 0, 0, 0], ["Ti", "3a", 0, 0, 0.1269], ["Ti", "3a", 0, 0, 0.5037], ["Fe", "3a", 0, 0, 0.3138], ["Fe", "3a", 0, 0, 0.8139], ["Fe", "9b", 0.167, 0.833, 0.397], ["Fe", "9b", 0.1671, 0.8329, 0.8977], ["Al", "3a", 0, 0, 0.6268]], "relaxed_in": "r²SCAN", "starting_structure": "a guess, made by putting other elements into another crystal's structure, and relaxing or resizing it with learned potentials"}, "ground_state": {"method": "r²SCAN", "program": "dft", "energy_above_hull_meV_per_atom": 8, "magnetic_order": "ferrimagnetic"}, "notes_on_the_results": {"notes": ["At Al, a coarser mesh of k-points changes the gradient by 14%.", "By Löwdin's projections, Al's p orbital along the axis of Vzz holds 0.92 electrons, and the two across it 0.93 each on average. These counts move charge from anions to cations, so they compare only between sites with like neighbours, and to about 0.03 electron. In our tests an imbalance of under 0.2 electron followed the gradient poorly.", "At Ti1, Ti2, Ti3, Fe1, Fe2, Fe3 and Fe4, a coarser mesh of k-points may change the gradient by up to a quarter, or by 0.04 × 10²¹ V/m² where it is small."]}, "run_times": {"this_property": ["r²SCAN single point with electric field gradients, 2 runs (12 atoms, spin-polarised): 39 s (500 k-points) and 1.8 min (1,323 k-points) on 16 vCPUs (Intel Xeon).", "r²SCAN single point (12 atoms, 500 k-points, spin-polarised): 60 s on 16 vCPUs (Intel Xeon).", "Together these used 55 vCPU-minutes."]}}